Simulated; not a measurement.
{"what": "The passage of one Sr atom through monolayer h-BN with a four-atom hole (one N and its three neighbours) whose 6 rim atoms are replaced by O.", "series": ["Metals through monolayer h-BN with a four-atom hole (one N and its three neighbours) whose 6 rim atoms are replaced by O (the metal changes)", "Sr through openings in monolayer h-BN (the opening changes)"], "method": "Plane-wave PAW DFT in our DFT code, with a smooth cutoff about 540 eV, Gaussian smearing of 0.01 eV, a dipole correction and a search for lower electronic states at each minimum and top. Structures, and every value that names no other method, are from r²SCAN+rVV10 on Γ alone, at its own lattice constant. The values of HSE06+rVV10, rev-vdW-DF2, RPBE are single points at those structures, and not their own minima or saddles. HSE06's rVV10 has our DFT code's own fitted damping. RPBE has no dispersion. The periodic cell is neutral, with one guest, and the sheet free-standing, with no substrate, metal film or field. Energies are static, with no zero-point or thermal terms, and with collinear spin and no spin–orbit coupling.", "search": "The learned potential PET-MAD-S 1.6 proposed the structures: it dropped the atom on up to ten spots of each face (or of one, where they're alike) and put it at 16 random places in the sheet, all within 3.1 Å of the defect's middle. The minima and tops given here were then relaxed in r²SCAN+rVV10, with every atom free and the cell fixed, the tops by a climbing elastic band. The atom was also dropped into the widest channel in r²SCAN+rVV10 itself. The path is the lowest over all those hops, which may be joined through copies by symmetry. Hops that looked far lower than the highest weren't climbed. No path was tried on which the atom stays behind in place of one of the sheet's, so a lower route may exist.", "lab_check": "The barriers are unchecked, as we found no measured one for a metal's passage through a known opening. Against related measurements, mostly on supported sheets or bulk crystals, r²SCAN+rVV10 missed two of our marks. Taking a top under the free atom's energy plus 0.3 eV as passable, it gave 4 of 5 reported outcomes (3 of them inferred with DFT's help), but not the only one that was blocked, Au at bilayer silica. For K on graphene it gave a binding 46% (0.46 eV) stronger, and a height just over 7% lower, than those on graphite, against marks of 25% and 7%. It met our marks on 6 bond lengths in graphene's holes (1.2% off on average; 4 are EXAFS fits of N-doped carbon powders) and on adatoms' sites and magnetism (5 of 6 right, but not Co's site).", "known_errors": "The search can miss a lower path or minimum. A second one, with other random starts and twice the effort, moved 5 of 58 random cases' barriers by over 0.1 eV: one down by 0.4 eV (53%), and four up by 8 to 14%. Another learned potential led DFT to a barrier over 0.1 eV lower in 2 of 27 (by 4 to 5%), and to such a deeper minimum in 1 of 28 (by 7% of its binding). Cells about twice as large moved 10 barriers by 0.05 eV on average (1.5% of their mean, but 45% of the smallest), and their binding energies by up to 7%, though the cases that depend most on the k-mesh weren't among them. In 4 cases VASP, on the same structures, differed by up to 0.02 eV in the barrier (at most 8%) and up to 0.13 eV in the binding energy (29% of that one).", "definitions": "A minimum counts if the guest has pulled none of the sheet's atoms from its place and lies within 3.9 Å of the defect's axis, or else only where no other was found. A landing is the lowest such one that an atom dropped from that side relaxed into, which can lie within the sheet, or at which the proposed paths stopped at over 0.5 Å from the middle on that side, if the way from there has the same top. A barrier is the path's top over that landing, so it leaves out the energy to get away again afterwards. The binding energy is the free atom's and the empty sheet's, less that of the deepest minimum that counts, which needn't lie on the path. A height is over the sheet's middle plane, as that lies about the atom. The solid metal is fcc Sr.", "empty_sheet": {"cell": "B33O6N29", "unstrained_lattice_constant_A": 2.499, "faces_are_alike": true, "widest_straight_channel_radius_to_the_nuclei_A": 2.56, "buckling_A": 0.01, "cell_moment_muB": {"r²SCAN+rVV10": 0.0, "HSE06+rVV10": 0.0, "rev-vdW-DF2": 0.0, "RPBE": 0.0}, "highest_filled_and_lowest_empty_level_from_the_upper_vacuum_eV": {"r²SCAN+rVV10": [-6.24, -0.85], "HSE06+rVV10": [-6.8, -1.04]}, "about": "This is the lowest form that was found from starts near the plain cut. One whose atoms have hopped to other sites could be lower.", "largest_move_as_the_opening_relaxed_A": 0.1}, "free_atom_moment_muB": {"r²SCAN+rVV10": 0.0, "HSE06+rVV10": 0.0, "rev-vdW-DF2": 0.0, "RPBE": 0.0}, "outcome": "From above the atom relaxes as far as it does from below, so no barrier was found on the way in. What holds it back is the depth of its minimum. In r²SCAN+rVV10 the opening holds the atom 1.2 eV more tightly than the perfect sheet does, so getting away costs more than passing.", "energies": {"barrier_from_above_eV": {"r²SCAN+rVV10": 0.0}, "binding_energy_eV": {"r²SCAN+rVV10": 1.41, "HSE06+rVV10": 1.19, "rev-vdW-DF2": 1.28, "RPBE": 0.14}, "deepest_minimum_over_the_solid_metal_eV": {"r²SCAN+rVV10": 0.57}, "deepest_minimum_over_an_adatom_on_the_perfect_sheet_eV": {"r²SCAN+rVV10": -1.19, "HSE06+rVV10": -0.96, "rev-vdW-DF2": -1.05, "RPBE": -0.27}}, "agreement": {"binding_energy": "The 4 functionals span 1.27 eV (90% of r²SCAN+rVV10's value), and agree on the sign."}, "landing_from_above": {"height_A": -0.01, "nearest_neighbours_A": {"O": [2.56, 2.56, 2.56, 2.56, 2.56, 2.56], "B": [2.98, 2.98, 2.98]}, "guest_hirshfeld_moment_muB": 0.0, "guest_bader_charge_e": 0.81, "largest_move_of_a_sheet_atom_A": 0.05, "cell_moment_muB": {"r²SCAN+rVV10": 0.0, "HSE06+rVV10": 0.0, "rev-vdW-DF2": 0.0, "RPBE": 0.0}, "highest_filled_and_lowest_empty_level_from_the_upper_vacuum_eV": {"r²SCAN+rVV10": [-2.23, -1.67], "HSE06+rVV10": [-2.32, -1.49]}}, "structures": {"about": "Cartesian positions in Å, from r²SCAN+rVV10, of the guest and of 24 of the sheet's atoms about its way.", "cell": [[14.996, 0.0, 0.0], [-7.498, 12.987, 0.0], [0.0, 0.0, 14.0]], "empty": ["B -2.44 2.88 0.00", "O -1.20 2.26 0.00", "N -2.49 4.33 0.00", "B 1.28 -3.55 0.00", "O 1.35 -2.17 0.00", "O 2.56 -0.09 0.00", "B 0.00 2.93 0.00", "O 1.20 2.26 0.00", "N 0.00 4.36 0.00", "B 2.53 -1.46 0.00", "N 3.78 -2.18 0.00", "B 3.71 0.67 0.00", "N 4.99 -0.01 0.00", "B 2.44 2.88 0.00", "N 3.68 2.13 0.00", "N 2.49 4.33 0.00", "N -3.78 -2.18 0.00", "B -3.71 0.67 0.00", "O -2.56 -0.09 0.00", "N -3.68 2.13 0.00", "B -1.28 -3.55 0.00", "N 0.00 -4.25 0.00", "B -2.53 -1.46 0.00", "O -1.35 -2.17 0.00"], "landing_from_above": ["Sr 0.00 0.00 -0.01", "B -2.45 2.89 0.00", "O -1.19 2.27 0.00", "N -2.49 4.33 0.00", "B 1.28 -3.57 0.00", "O 1.37 -2.16 0.00", "O 2.56 -0.10 0.00", "B 0.00 2.98 0.00", "O 1.19 2.27 0.00", "N 0.00 4.38 0.00", "B 2.58 -1.49 0.00", "N 3.80 -2.19 0.00", "B 3.73 0.68 0.00", "N 4.99 -0.01 0.00", "B 2.45 2.89 0.00", "N 3.68 2.13 0.00", "N 2.49 4.33 0.00", "N -3.80 -2.19 0.00", "B -3.73 0.68 0.00", "O -2.56 -0.10 0.00", "N -3.68 2.13 0.00", "B -1.28 -3.57 0.00", "N 0.00 -4.25 0.00", "B -2.58 -1.49 0.00", "O -1.37 -2.16 0.00"]}, "run_times": ["relaxation with r²SCAN+rVV10 in our DFT code (2 atoms): 4 s on 8 vCPUs (AMD EPYC).", "starting structures, relaxed by the learned potential PET-MAD-S 1.6 (68 atoms): 58 s on 4 vCPUs (AMD EPYC).", "r²SCAN+rVV10 relaxations in our DFT code, with searches for lower electronic states, 8 runs (68 to 69 atoms): 30 to 580 s each on 16 vCPUs (AMD EPYC, Intel Xeon).", "a search for resting places and paths, by the learned potential PET-MAD-S 1.6 (69 atoms): 128 s on 8 vCPUs (AMD EPYC).", "single points in our DFT code, with searches for lower electronic states, by r²SCAN+rVV10, rev-vdW-DF2, RPBE, 3 runs (1 to 69 atoms): 61 to 810 s each on 16 vCPUs (AMD EPYC, Intel Xeon).", "HSE06+rVV10 single point in our DFT code, started from r²SCAN+rVV10's, with searches for lower electronic states, 3 runs (1 to 69 atoms): 20 to 29 s each on one H100.", "r²SCAN+rVV10 relaxation of the solid metal in our DFT code (1 atoms): 98 s on 8 vCPUs (Intel Xeon)."]}